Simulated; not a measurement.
{"formula": "Cs2AgSbCl6", "space_group": "Fm-3m", "property": "effective masses", "method": {"name": "r²SCAN+rVV10 without spin–orbit coupling or phonons, as the bare bands' conductivity masses, averaged over each edge's carriers at 300 K", "program": "The DFT code and BoltzTraP2 26.3.1", "known_error": "In our tests against HSE06 with spin–orbit coupling, r²SCAN's mean masses were 8% off for the electrons of 12 semiconductors and 13% off for the holes of nine, which were mostly too light."}, "notes": ["The distance to the next band is the least at one k-point, among the states within 0.1 eV of the edge.", "Spin–orbit coupling on its heavy atoms can change the masses markedly.", "The remaining notes are on the crystal's structure and ground state.", "r²SCAN+rVV10 puts Cu's and Ag's filled d levels too high, so such a compound's gap is typically 1 to 2 eV too narrow, and can close."], "structure": {"cell": {"a": 10.616}, "sites": [["Cs", "8c", 0.25, 0.25, 0.25], ["Ag", "4a", 0, 0, 0], ["Sb", "4b", 0.5, 0.5, 0.5], ["Cl", "24e", 0.2512, 0, 0]], "relaxed_in": "r²SCAN+rVV10", "starting_structure": "a measured one from the Crystallography Open Database"}, "values": {"electron_mass_mₑ": 0.37, "electron_density_of_states_mass_mₑ": 0.93, "effective_density_of_conduction_states_at_300_K_per_cm3": 2.2e+19, "conduction_bottom_at": "L", "distance_to_the_next_conduction_band_eV": 1.87, "hole_mass_mₑ": 0.42, "hole_density_of_states_mass_mₑ": 1.1, "effective_density_of_valence_states_at_300_K_per_cm3": 3e+19, "valence_top_at": "X", "distance_to_the_next_valence_band_eV": 1.18}, "ground_state": {"method": "r²SCAN+rVV10", "program": "dft", "energy_above_hull_meV_per_atom": 0, "magnetic_order": "none"}, "run_times": {"this_property": ["r²SCAN+rVV10 single point with band energies (10 atoms, 3×3×3 k-mesh, bands at 16 k-points): 7 s on 4 vCPUs (AMD EPYC).", "r²SCAN+rVV10 single point with band energies, 5 runs (10 atoms, 3×3×3 k-mesh): from 9 s (bands at 154 k-points) to 13 s (bands at 320 k-points) on 16 vCPUs, summing to 59 s.", "BoltzTraP2, band interpolation and Boltzmann transport (10 atoms, 2 bands, 392 irreducible k-points): 8 s on 4 vCPUs (AMD EPYC).", "Together these used 17 vCPU-minutes."]}}